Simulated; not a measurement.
{"formula": "Y2NiZn3", "space_group": "Pmm2", "property": "optical response and colour of a metal", "method": {"name": "r²SCAN", "program": "dft", "known_error": "In our tests on 21 metals, its reflectance near 633 nm missed the measured one by 4 percentage points in the median, but by 19 to 28 in copper, TiN and AuAl₂, and in an earlier test by 38 in VN."}, "notes": ["The spectrum is that of independent particles, without local fields or spin–orbit coupling. The free electrons' damping isn't calculated, but taken as 0.1 eV. The transitions between bands are smeared by 0.1 eV, and their lifetimes, which would smooth peaks and dips, are left out.", "A reflectance is a flat surface's at normal incidence, and the colour is that of its mirror reflection in daylight. They and ε are means over polarisations. The film is free-standing and has that mean ε, and the sunlight is AM1.5G. The sphere is far smaller than the wavelength, and a value for a range is a mean over photon energy.", "The lowest plasmon is taken as the first energy at which ε₁ rises through zero with an ε₂ under 2, or under 5 if that zero is sharp. The strongest peak of energy loss can lie far higher. Over 8 eV ε₁ often grazes zero, so the plasmon can be many eV wide, and another zero could have counted. Its energy hasn't been tested against measurement."], "structure": {"cell": {"a": 3.601, "b": 4.301, "c": 7.452}, "sites": [["Y", "1a", 0, 0, 0], ["Y", "1b", 0, 0.5, 0.4616], ["Ni", "1c", 0.5, 0, 0.3106], ["Zn", "1c", 0.5, 0, 0.6413], ["Zn", "1d", 0.5, 0.5, 0.1465], ["Zn", "1d", 0.5, 0.5, 0.8094]], "relaxed_in": "r²SCAN", "starting_structure": "a calculated one from the Alexandria database"}, "values": {"unscreened_plasma_energy_of_free_electrons_eV": 4.67, "least_unscreened_plasma_energy_over_polarisations_eV": 4.2, "polarisation_of_plasmon_and_onset": "along a", "lowest_plasmon_eV": 13.19, "interband_onset_eV": null, "reflectance_percent": {"450 nm": 57, "550 nm": 60, "633 nm": 67, "650 nm": 68}, "permittivity_at_633_nm": {"ε1": -9.6, "ε2": 11}, "interband_ε2": {"0.5 eV": 108, "0.75 eV": 58, "1 eV": 37, "1.25 eV": 24, "1.5 eV": 15, "2 eV": 10, "3 eV": 5.5, "5 eV": 7.6}, "plasmonic_quality_−ε1/ε2_at_633_nm": 0.91, "colour_CIELAB": {"L*": 82, "a*": 4, "b*": 5, "C*": 6}, "sunlight_absorbed_by_an_opaque_piece_percent": 30, "daylight_through_a_10_nm_film_percent": 39, "width_of_hyperbolic_range_eV": 0.0, "absorption_of_a_small_sphere_in_water_um2_per_um3": {"400 to 700 nm": 31, "700 to 1350 nm": 4.1}, "mean_interband_ε2_from_800_to_2500_nm": 43}, "ground_state": {"method": "r²SCAN", "program": "dft", "energy_above_hull_meV_per_atom": 36, "magnetic_order": "none"}, "notes_on_the_results": {"notes": ["The free electrons' plasma energy is 4.67 eV (5.1 along a, 4.6 along b and 4.2 along c). The plasmon is given for light polarised along a, where the crystal conducts best. With the transitions between bands, the lowest plasmon lies at 13.19 eV, where that polarisation's ε₁ rises through zero and ε₂, with the free electrons' part, is 0.55.", "Up to 8 eV, the mean ε₂ of the transitions between bands has a local peak of 7.9 at 4.6 eV. For light polarised along a, the ε₂ of the transitions between bands is already over 1 at 0.3 eV, the lowest energy that is looked at, so no onset is given. A clear window, in which it stays under 1 just above the plasmon, is looked for only where the plasmon lies under 5 eV.", "At 633 nm, depending on the polarisation, it reflects 63% along a, 69% along b and 68% along c, a contrast of 6 points.", "Between 0.5 and 5 eV, a small sphere of it in water absorbs with its most prominent peak at 3.16 eV, where its cross-section for each volume is 71 μm² per μm³ and ε is −2.4 + 3.7i for the polarisation that absorbs most. The sphere's plasmon needs ε₁ near −3.5 and a small ε₂.", "From 3.44 eV to 5.05 eV, ε₁ is negative for one polarisation and positive for another. But to count as hyperbolic it has to be larger in size than ε₂ in both, and no such range is 0.05 eV wide. Within that stretch it comes nearest at 3.76 eV, where ε is −1.6 + 6.1i along a, 1.3 + 4.2i along b and 1.9 + 4.3i along c."]}, "run_times": {"this_property": ["r²SCAN single point with independent-particle optics (6 atoms, 504 k-points, 252-point k-mesh for the optics, 90 bands, k·p interpolation between the k-points): 67 s on 4 vCPUs (AMD EPYC)."]}}